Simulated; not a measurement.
{"formula": "Ba4SrF10", "space_group": "I4/m", "property": "Seebeck coefficient against doping and temperature", "of": {"carriers": "holes"}, "method": {"name": "Boltzmann equation at a constant relaxation time, on r²SCAN's bands with spin–orbit coupling", "program": "The DFT code and BoltzTraP2 26.3.1", "known_error": "In our only tests with gaps over 1 eV in r²SCAN, on three oxides and TiCoSb, whose gaps reach 2.2 eV, it fell short of all 14 measured coefficients, typically by a third."}, "notes": ["BoltzTraP2 interpolated the bands from 70 k-points that symmetry leaves distinct, and misses further points near the edges by about 3 meV.", "Each mass is that of one parabolic band with as many holes and the same conductivity or Seebeck coefficient.", "The values without an axis are for grains of all orientations side by side.", "While one sign of carrier conducts, the coefficient depends on how the relaxation time changes with energy, and not on its length. The second set of values has scattering in proportion to the density of states, which in doped crystals missed measurements by more, nearly always falling short, and sometimes had the wrong sign.", "Doping only moves the Fermi level in the static crystal's bands, which is crude at 10²¹ per cm³. Phonon drag and polarons are left out, and whether the crystal can be so doped or so heated isn't calculated.", "The remaining notes are on the crystal's structure and ground state.", "The gap of a halide in r²SCAN is typically 25 to 35% too narrow, by our tests."], "caution": "Some of these results are doubtful; see the notes after them.", "structure": {"cell": {"a": 9.664, "c": 6.119}, "sites": [["Ba", "8h", 0.2024, 0.3991, 0], ["Sr", "2a", 0, 0, 0], ["F", "4d", 0, 0.5, 0.25], ["F", "16i", 0.0967, 0.1931, 0.2406]], "relaxed_in": "r²SCAN", "starting_structure": "a calculated one from the Alexandria database"}, "values": {"net_doping_per_cm3": [1e+18, 1e+19, 1e+20, 1e+21], "seebeck_coefficient_microvolt_per_K": {"300 K": [838, 639, 441, 242], "600 K": [889, 691, 492, 294], "900 K": [932, 734, 536, 338]}, "seebeck_coefficient_with_scattering_by_density_of_states_microvolt_per_K": {"300 K": [807, 608, 410, 215], "600 K": [877, 680, 482, 284], "900 K": [934, 736, 538, 341]}, "seebeck_coefficient_by_axis_microvolt_per_K": {"a": {"300 K": [848, 650, 451, 255], "600 K": [910, 712, 513, 315], "900 K": [951, 754, 555, 357]}, "c": {"300 K": [831, 633, 434, 233], "600 K": [872, 674, 476, 276], "900 K": [914, 716, 517, 319]}}, "conductivity_over_relaxation_time_1e18_per_ohm_m_s": {"300 K": [0.0017, 0.017, 0.17, 1.6], "600 K": [0.00089, 0.0089, 0.088, 0.85], "900 K": [0.00062, 0.0062, 0.062, 0.6]}, "conductivity_over_relaxation_time_by_axis_1e18_per_ohm_m_s": {"a": {"300 K": [0.00096, 0.0096, 0.096, 0.9], "600 K": [0.00059, 0.0059, 0.059, 0.57], "900 K": [0.00045, 0.0045, 0.045, 0.44]}, "c": {"300 K": [0.0031, 0.031, 0.31, 2.9], "600 K": [0.0015, 0.015, 0.15, 1.4], "900 K": [0.00095, 0.0095, 0.095, 0.92]}}, "fermi_level_below_the_valence_band_top_eV": {"300 K": [-0.21, -0.15, -0.09, -0.03], "600 K": [-0.47, -0.35, -0.23, -0.11], "900 K": [-0.74, -0.56, -0.38, -0.2]}, "conductivity_mass_in_electron_masses": {"300 K": [17, 17, 17, 18], "600 K": [32, 32, 32, 33], "900 K": [46, 46, 46, 47]}, "seebeck_mass_in_electron_masses": {"300 K": [14, 14, 14, 14], "600 K": [11, 11, 11, 10], "900 K": [9.9, 10, 10, 9.9]}, "highest_power_factor_over_relaxation_time_1e10_W_per_m_K2_s": {"300 K": 9.1, "600 K": 7.3, "900 K": 6.9}, "doping_at_that_power_factor_per_cm3": {"300 K": 1e+21, "600 K": 1e+21, "900 K": 1e+21}, "seebeck_coefficient_at_that_power_factor_microvolt_per_K": {"300 K": 242, "600 K": 294, "900 K": 338}, "gap_of_these_bands_eV": 7.38}, "ground_state": {"method": "r²SCAN", "program": "dft", "energy_above_hull_meV_per_atom": 8, "magnetic_order": "none"}, "notes_on_the_results": {"notes": ["The holes are so heavy that they may hop rather than move in bands, which the calculation assumes.", "The bands have a gap of 7.38 eV, against a gap of 7.39 eV without spin–orbit coupling.", "Within 0.3 eV of their top, the valence bands have maxima at a point near k = (0.01, 0.49, 0) (4 valleys), at a point near k = (0.26, 0.26, 0.53) (one valley, 0.01 eV lower), at the zone-boundary point k = (0.5, 0, 0.5) (one valley, 0.03 eV lower), at the zone-boundary point k = (1, 0, 0) (one valley, 0.03 eV lower) and further off at other points. Here k is in the reciprocal axes of the conventional cell. Valleys with a barrier of under 15 meV between them count as one.", "The highest power factor is sought among the dopings of 10¹⁷ to 10²¹ per cm³ that give the coefficient the carriers' own sign, and leave the Fermi level within 0.5 eV of the gap. At 300, 600 and 900 K it is still rising at one of those limits."]}, "run_times": {"this_property": ["r²SCAN+SOC single point with band energies, 3 runs (15 atoms, 32 k-points): from 14 s (bands at 18 k-points) to 32 s (bands at 60 k-points) on 16 vCPUs (Intel Xeon), summing to 63 s.", "BoltzTraP2, band interpolation and Boltzmann transport (15 atoms, 34 bands, 70 irreducible k-points): 7 s on 4 vCPUs (AMD EPYC).", "BoltzTraP2, band interpolation and search for valleys (15 atoms, 34 bands, 70 irreducible k-points): 4 s on 4 vCPUs (AMD EPYC).", "Together these used 18 vCPU-minutes."]}}